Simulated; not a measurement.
{"formula": "Rb2Pb2USe6", "space_group": "C2/m", "property": "orbital make-up of the electronic states", "method": {"name": "r²SCAN+rVV10, with Löwdin's projections of the states", "program": "our DFT code", "known_error": "In our tests on 61 crystals, our DFT code and VASP agreed within 0.05 eV on a centre and 1 point on a share nine times in ten, but another choice of orbitals often changes a share by 10 to 60% of itself, and typically moves a centre by 0.1 eV, or by 0.3 for an early metal's d and 0.7 for a metal's p."}, "notes": ["Our DFT code projects the states on free atoms' orbitals, made orthogonal by Löwdin's method, and our own script averages over energy, so counts and shares are approximate.", "A shell's centre is the mean energy of the middle 80% of its filled states, over all its element's atoms, and its marks are the means around their 10% and 90% points. Its count includes its share of the bonds, so a formally empty shell has one too.", "Energies are from the valence-band top, and states are counted down to −12 eV, or −17 for Rb 4p, Pb 6s, Pb 6p, U 6d and Se 4p. A shell may have gaps between its marks, so its centre is a mean and needn't be a level. Weight in a distant band can pull a mark far out, and the centre too.", "In reality the 5f states of U are much changed by spin–orbit coupling and by correlation, which are left out, so their figures are only a rough guide.", "The shares of the highest filled and the lowest empty state are means over any states that are degenerate with them. Those within 0.3 eV can differ, since a flatter band nearby can outweigh that state.", "The rest of the states lies in shells that aren't named, such as most elements' outer s, or in no orbital, as between the atoms. Most metals' empty p shells aren't projected on, so their neighbours' counts and shares take in part of that weight.", "The d shell of U is wide enough to take in part of the neighbours' states, so its weight in the filled states can be too high.", "These states are calculated without spin–orbit coupling, which would split Pb 6p, Rb 4p and Se 4p.", "The remaining notes are on the crystal's structure and ground state.", "Without spin–orbit coupling, the gap in r²SCAN+rVV10 of a compound of Pb, Bi or Po can be far wider than the real one, as it is in PbTe and Bi₂Te₃.", "With spin–orbit coupling a gap in r²SCAN+rVV10 is usually too narrow, so it needn't be nearer the real one than the gap without."], "values": {"filled_shells": {"Rb 4p": {"electrons_per_atom": 6.0, "centre_eV": -10.62, "lower_mark_eV": -11.0, "upper_mark_eV": -10.5}, "Pb 6s": {"electrons_per_atom": 1.9, "centre_eV": -6.63, "lower_mark_eV": -8.8, "upper_mark_eV": -0.7}, "Pb 6p": {"electrons_per_atom": 1.6, "centre_eV": null, "lower_mark_eV": null, "upper_mark_eV": -1.3}, "U 6d": {"electrons_per_atom": 2.9, "centre_eV": null, "lower_mark_eV": null, "upper_mark_eV": -0.9}, "U 5f": {"electrons_per_atom": 2.8, "centre_eV": -0.96, "lower_mark_eV": -1.8, "upper_mark_eV": -0.2}, "Se 4p": {"electrons_per_atom": 4.5, "centre_eV": -1.62, "lower_mark_eV": -3.2, "upper_mark_eV": -0.5}}, "shares_within_0.3_eV_of_the_valence_band_top_percent": {"Se 4p": 56, "U 5f": 26, "Pb 6s": 14, "U 6d": 2, "Pb 6p": 1, "the rest": 1}, "shares_within_0.3_eV_of_the_conduction_band_bottom_percent": {"U 5f": 95, "Se 4p": 3, "Pb 6p": 2, "the rest": 1}, "shares_of_the_highest_filled_state_percent": {"Se 4p": 48, "U 5f": 38, "Pb 6s": 13, "the rest": 1}, "shares_of_the_lowest_empty_state_percent": {"U 5f": 99}}, "structure": {"cell": {"a": 7.479, "b": 12.741, "c": 8.306, "beta": 108.73}, "sites": [["Rb", "4g", 0, 0.1786, 0], ["Pb", "4h", 0, 0.3317, 0.5], ["U", "2c", 0, 0, 0.5], ["Se", "4i", 0.2244, 0, 0.3034], ["Se", "8j", 0.2219, 0.1493, 0.699]], "relaxed_in": "r²SCAN+rVV10", "starting_structure": "a calculated one from the Alexandria database"}, "ground_state": {"method": "r²SCAN+rVV10", "program": "our DFT code", "energy_above_hull_meV_per_atom": 50, "magnetic_order": "none"}, "notes_on_the_results": {"notes": ["Part of Pb 6p lies far down, among the s bands, which pull its lower mark down to −11.5 eV, and can pull its centre too, which comes out at −3.32 eV, so neither is given as a value.", "Part of U 6d lies far down, among the s bands, which pull its lower mark down to −12.0 eV, and can pull its centre too, which comes out at −3.91 eV, so neither is given as a value.", "The highest energy at which Rb 4p holds most of the states is −10.36 eV, and the next band begins 2.75 eV above that."]}, "run_times": {"this_property": ["Our DFT code, r²SCAN+rVV10 single point with density of states (11 atoms, 100 k-points, 567-point k-mesh for the density of states): 36 s on 16 vCPUs (AMD EPYC)."]}}